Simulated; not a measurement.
{"formula": "CoMo2Sb2O10", "space_group": "C2/c", "property": "refractive index and optical absorption", "method": {"name": "r²SCAN+U by independent particles, moved to HSE06's gap, without excitons, local fields, phonons or spin–orbit coupling", "program": "dft", "known_error": "We have no test on magnets, and in our tests on 54 other crystals with direct gaps over 1.2 eV, it missed the refractive index measured below the gap by 3% on average."}, "notes": ["In a magnet one shift for all transitions is crude, and those within an ion's own shell, which colour many such crystals, are missing. Local fields would lower the index and the absorption most for light polarised perpendicular to its layers. In our tests on four layered semiconductors, that index less the one within the layers was 0.2 to 0.6 too high, so a large birefringence may be half the real one, and a small one many times too small or of the wrong sign. If p, d or f levels of Sb form a band edge, spin–orbit coupling mixes them, which can brighten a weak or forbidden transition, though not one that parity forbids, and can shrink the spread between polarisations.", "The onsets share the error of HSE06's gap. In our tests on 44 magnetic insulators of 3d metals, HSE06 missed the measured gap, mostly an edge of absorption, by 0.7 eV on average, and was usually too wide.", "Coordinates of k are in the reciprocal axes of the conventional cell.", "The remaining notes are on the crystal's structure and ground state.", "In our tests on oxides, the gap in r²SCAN with a U missed measured ones by 0.5 eV on average, and was about as often too wide as too narrow.", "r²SCAN+U can choose the wrong magnetic order, or give one to a crystal that really has none."], "caution": "The crystal's structure or ground state is in some doubt; see the notes after the results.", "values": {"refractive_index_at_long_wavelengths": 2.29, "electronic_permittivity": 5.23, "refractive_index_at_589_nm": 2.4, "refractive_index_at_589_nm_by_polarisation": {"along b": 2.28, "nearly perpendicular to the ab plane": 2.39, "at 6° from a": 2.52}, "birefringence_at_long_wavelengths": 0.202, "birefringence_at_589_nm": 0.247, "abbe_number": 14, "onset_of_direct_absorption_at_1_per_μm_eV": 3.3, "onset_above_band_gap_eV": 0.35, "onset_of_direct_absorption_at_10_per_μm_eV": 3.71, "direct_absorption_at_589_nm_per_μm": 0, "efficiency_of_an_ideal_solar_cell_0.5_μm_thick_by_direct_absorption_percent": 2.3}, "structure": {"cell": {"a": 27.614, "b": 5.825, "c": 5.019, "beta": 94.74}, "sites": [["Co", "4e", 0, 0.1608, 0.25], ["Mo", "8f", 0.0825, 0.3097, 0.7723], ["Sb", "8f", 0.1915, 0.2943, 0.2047], ["O", "8f", 0.0399, 0.1285, 0.9224], ["O", "8f", 0.048, 0.3873, 0.4515], ["O", "8f", 0.1232, 0.4076, 0.0991], ["O", "8f", 0.1257, 0.1251, 0.6782], ["O", "8f", 0.2129, 0.4053, 0.8636]], "relaxed_in": "r²SCAN+U (U = 2.3 eV on Co and 2.7 eV on Mo)", "starting_structure": "a calculated one from the Open Quantum Materials Database"}, "ground_state": {"method": "r²SCAN+U", "program": "dft", "energy_above_hull_meV_per_atom": 80, "magnetic_order": "ferromagnetic", "kind_of_order_is_decided_in_this_method": false}, "notes_on_the_results": {"notes": ["Every transition is moved up by 0.60 eV, which makes the least direct gap 2.99 eV, as in HSE06. The band gap in HSE06 is 2.95 eV, and without a phonon or the flip of a spin nothing is absorbed between the two.", "The transition across r²SCAN+U's least direct gap, at the zone-boundary point k = (1, 0, 0), is weak: its Kane energy 2|p|²/m is 0.03 eV, as a mean over polarisations. That is summed over the 2 transitions within about 0.03 eV of the lowest. The first transition at that point whose mean Kane energy is 1 eV or more lies 1.36 eV higher.", "Direct absorption that is under 1 per μm, but can still matter in a thick piece, begins at the least direct gap of 2.99 eV.", "Some polarisation reaches 1 per μm at 3.28 eV, and at 3.43 eV all of them do, a spread of 0.15 eV. The first polarisation lies along b and the last at 16° from c, 90° apart.", "Up to 10 eV, the mean ε₂, smoothed by 0.1 eV, has a peak of 6.1 at 5.6 eV.", "Sunlight (AM1.5G) offers 2.2 mA/cm² above the band gap of 2.95 eV, of which a film 500 nm thick on a mirror, with no reflection at its front, absorbs 1.0. With only the radiative loss of a perfect absorber with that gap, a film's efficiency would be 2.3%.", "The remaining notes are on the crystal's structure and ground state.", "The magnetic order is undecided, since the lowest states are too close to rank with confidence.", "The gap depends on the order: in r²SCAN+U and on the same k-points, another state, with opposed spins and no net moment, has a gap that is 0.24 eV wider."]}, "run_times": {"this_property": ["HSE06 single point with band energies (30 atoms, 20 k-points, bands at 4 k-points, spin-polarised): 1.8 min on 16 vCPUs (AMD EPYC).", "r²SCAN+U single point with independent-particle optics (30 atoms, 128 k-points, 64-point k-mesh for the optics, 256 bands, k·p interpolation between the k-points, spin-polarised): 2.0 min on 16 vCPUs (AMD EPYC).", "r²SCAN+U single point with independent-particle optics (30 atoms, 128 k-points, 1 k-point for the optics, 73 empty bands, spin-polarised): 2.6 min on 16 vCPUs (AMD EPYC).", "Together these used 1.7 vCPU-hours."]}}